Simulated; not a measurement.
{"formula": "Cs2NaIF6", "space_group": "P-1", "property": "relaxed structure and formation energy", "method": {"name": "r²SCAN", "program": "dft", "known_error": "On oxides and halides in our tests, it missed measured formation enthalpies by 0.07 eV per atom and volumes by 1% on average. Its competing phases and elements may have used any of our builds. Put on one zero, their energies agreed within 0.13 meV per atom in nine of ten, but about one magnetic run in fifty ended in another state."}, "notes": ["A learned potential took the relaxation's first steps, and DFT finished it. No distortion of lower symmetry was looked for, except any that an order of spins or orbitals brings, so the crystal may be unstable against one.", "The values with spin–orbit coupling rest on a further run, with no atom moved. All the others leave it out.", "The hull is built from a list of measured and predicted phases of these elements, in the same method. Most of those were relaxed by a learned potential and then loosely by DFT, which in a few left the potential's cell as it was.", "A label such as F1 counts that element's sites, in the structure's order.", "The formation energy is relative to bcc Cs, bcc Na, solid I₂ and F₂ molecules.", "Our list of phases has no other structure of this formula, so none was compared.", "The gap of a halide in r²SCAN is typically 25 to 35% too narrow, by our tests.", "With spin–orbit coupling a gap in r²SCAN is usually too narrow, so it needn't be nearer the real one than the gap without."], "structure": {"cell": {"a": 5.845, "b": 5.954, "c": 6.805, "alpha": 110.68, "beta": 110.66, "gamma": 91.6}, "sites": [["Cs", "2i", 0.2344, 0.741, 0.4842], ["Na", "1a", 0, 0, 0], ["I", "1e", 0.5, 0.5, 0], ["F", "2i", 0.1969, 0.6647, 0.9624], ["F", "2i", 0.2169, 0.1902, 0.3762], ["F", "2i", 0.2795, 0.18, 0.904]], "relaxed_in": "r²SCAN", "before_relaxation": {"source": "a calculated one from the Alexandria database", "space_group": "P-1", "cell": {"a": 5.972, "b": 6.066, "c": 6.995, "alpha": 112.02, "beta": 110.86, "gamma": 91.09}, "sites": [["Cs", "2i", 0.2391, 0.7433, 0.4873], ["Na", "1a", 0, 0, 0], ["I", "1e", 0.5, 0.5, 0], ["F", "2i", 0.1956, 0.6566, 0.9485], ["F", "2i", 0.2184, 0.1868, 0.3783], ["F", "2i", 0.2871, 0.1817, 0.9122]]}}, "values": {"formation_energy_eV_per_atom": -2.354, "energy_above_hull_meV_per_atom": 50, "cohesive_energy_eV_per_atom": 3.25, "band_gap_eV": 3.75, "gap_is_direct": false, "least_direct_gap_eV": 3.82, "density_g_per_cm3": 4.31, "volume_Å3_per_atom": 20.41, "magnetic_order": "none", "formation_energy_with_spin_orbit_eV_per_atom": -2.354, "band_gap_with_spin_orbit_eV": 3.61, "least_direct_gap_with_spin_orbit_eV": 3.68, "dimensions_of_bonding": 3, "is_polar": false, "nearest_neighbours_Å": {"I–F": 2.03, "Na–F": 2.24, "Cs–F": 2.98}, "neighbours": {"Cs": "9 F at 2.98 to 3.52 Å, 2 Na at 3.95 and 4.03 Å and 2 I at 3.97 and 4.08 Å [1 more F at 3.98 Å]", "Na": "6 F (2 at 2.24, 2 at 2.31 and 2 at 2.32 Å) [NaF₆ octahedron, angles 85 to 95°]", "I": "4 F at 2.03 Å and 4 Cs (2 at 3.97 and 2 at 4.08 Å)", "F1": "1 I at 2.03 Å, 1 Na at 2.31 Å and 3 Cs (1 at 3.24, 1 at 3.34 and 1 at 3.52 Å)", "F2": "1 Na at 2.24 Å and 4 Cs at 2.98 to 3.10 Å", "F3": "1 I at 2.03 Å, 1 Na at 2.32 Å and 2 Cs at 3.04 and 3.40 Å"}, "lowest_mixture_of_other_formulas": [{"formula": "Cs2IF7", "space_group": "C2/c", "share_of_atoms": 0.5, "formation_energy_eV_per_atom": -2.253, "structure_is_from": "Alexandria"}, {"formula": "NaF", "space_group": "Fm-3m", "share_of_atoms": 0.2, "formation_energy_eV_per_atom": -2.951, "structure_is_from": "the Materials Project"}, {"formula": "CsIF2", "space_group": "R-3m", "share_of_atoms": 0.2, "formation_energy_eV_per_atom": -2.009, "structure_is_from": "OQMD"}, {"formula": "CsF", "space_group": "Fm-3m", "share_of_atoms": 0.1, "formation_energy_eV_per_atom": -2.856, "structure_is_from": "the Materials Project"}], "energy_above_that_mixture_meV_per_atom": 50}, "notes_on_the_results": {"notes": ["Through its 6 F, Na shares corners with 4 I. Through its 4 F, I shares corners with 4 Na. That count leaves out Cs.", "No moments survive from a start with parallel spins.", "The band gap is indirect, from the zone-boundary point k = (0, 0, 0.5) to the zone-boundary point k = (0, 0.5, 0). The least direct gap lies at the zone-boundary point k = (0, 0.5, 0). Here k is in the reciprocal axes of the conventional cell."]}, "run_times": {"relaxation_and_ground_state": ["The learned potential PET-MAD, first guess at the structure, which DFT may not use (10 atoms): 9 s on 4 vCPUs (AMD EPYC).", "r²SCAN single point, 2 runs (10 atoms): 9 s (36 k-points) and 18 s (48 k-points, spin-polarised) on 4 vCPUs (Intel Xeon).", "r²SCAN single point (10 atoms, 240 k-points): 15 s on 16 vCPUs (Intel Xeon).", "r²SCAN relaxation (10 atoms, 48 k-points, 6 steps): 7 s on 16 vCPUs (Intel Xeon).", "r²SCAN single point with band energies (10 atoms, 48 k-points, bands at 197 k-points): 30 s on 16 vCPUs (Intel Xeon).", "r²SCAN single point with band energies, 2 runs (10 atoms, 48 k-points): 10 s (bands at 15 k-points) and 16 s (bands at 30 k-points) on 4 vCPUs (Intel Xeon).", "r²SCAN+SOC single point with band energies, 2 runs (10 atoms, 36 k-points): 14 s (bands at 13 k-points) and 16 s (with a search for the band edges over many further k-points) on 16 vCPUs (Intel Xeon).", "Together these used 26 vCPU-minutes."]}}